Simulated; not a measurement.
{"formula": "HfP2S6", "space_group": "P4_2/m", "property": "spin–orbit splittings at the band edges", "method": {"name": "r²SCAN with spin–orbit coupling", "program": "dft", "known_error": "In our tests on 11 semiconductors with no atom heavier than tellurium, r²SCAN's split-off energies were typically 5% under the measured ones (in Carrier and Wei, arXiv:cond-mat/0403409), while its gaps are usually too narrow, and its spin splittings have had only one test against measurement (Sakano et al., arXiv:1205.3005)."}, "notes": ["The bands, and so the gap, were made self-consistent with spin–orbit coupling, with no atom moved.", "The crystal has an inversion, which with time reversal keeps every level twofold, so no band's spins are split.", "The remaining notes are on the crystal's structure and ground state.", "The gap in r²SCAN is typically 20 to 30% too narrow, by our tests."], "caution": "The crystal's structure or ground state is in some doubt; see the notes after the results.", "structure": {"cell": {"a": 6.779, "c": 9.53}, "sites": [["Hf", "2e", 0, 0, 0.25], ["P", "4j", 0.0545, 0.3421, 0], ["S", "4j", 0.1816, 0.8424, 0], ["S", "8k", 0.2057, 0.3045, 0.1798]], "relaxed_in": "r²SCAN", "starting_structure": "a guess, made by putting other elements into another crystal's structure, and relaxing or resizing it with learned potentials"}, "values": {"r²SCAN_gap_without_the_coupling_eV": 2.11, "r²SCAN_gap_with_the_coupling_eV": 2.09, "valence_top_at": "Γ", "conduction_bottom_at": "M", "valence_spin_splitting_meV": 0, "valence_spin_splitting_coefficient_α_eV_Å": 0, "conduction_spin_splitting_meV": 0, "conduction_spin_splitting_coefficient_α_eV_Å": 0}, "ground_state": {"method": "r²SCAN", "program": "dft", "energy_above_hull_meV_per_atom": 25, "magnetic_order": "none"}, "notes_on_the_results": {"notes": ["Without the coupling, neither edge is a threefold level that lies clear of the other bands, so no split-off energy is given.", "The remaining notes are on the crystal's structure and ground state.", "The crystal lies 25 meV per atom above another structure of this formula, one from the Materials Project in space group Fdd2."]}, "run_times": {"this_property": ["r²SCAN+SOC single point with band energies (18 atoms, 36 k-points, with a search for the band edges over many further k-points): 15 s on 16 vCPUs (AMD EPYC)."]}}